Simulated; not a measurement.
{"property": "XPS core-level shifts at a defect", "host": "monoclinic ZrO₂", "formula": "ZrO2", "space_group": "P2_1/c", "defect": "an interstitial N", "symbol": "N_i(+3)", "charge": 3, "series": ["Core-level shifts of the host's atoms around an interstitial guest in monoclinic ZrO₂"], "method": "Every value is calculated by DFT, and not measured, in the plane-wave PAW program VASP 6.6.1. The cell has 144 sites, on a lattice from r²SCAN in our DFT code, with one mean-value k-point, a cutoff of 410 eV and the PAW files N, O and Zr_sv. The start is the lowest state of this charge in an earlier search of many sites, shapes and spins, in r²SCAN and HSE06. Its relaxation is in the meta-GGA r²SCAN, as a closed shell. That state's bonds, charges and core levels are used to choose at most three atoms, within 5.5 Å of the defect. On that structure, r²SCAN, the screened hybrid HSE06 and the GGA PBEsol give each one's binding energy as the difference of two total energies (ΔSCF), without and with a whole core hole. Its electron leaves the cell, the valence electrons relax, and the atoms and the other core electrons are held. The hole has no spin, and there is no spin–orbit coupling. Such an energy holds a constant of the PAW file, so only its shift is given, from a reference in the same supercell. Our own code aligns each cell with the perfect one by its far atoms' core levels, and takes out the potential of a charged defect's images, as Kumagai and Oba's point charges (Phys. Rev. B 89, 195205) in the crystal's calculated static permittivity. Bader charges are from critic2, with the smooth valence density summed in the whole density's basins, so they can differ from all-electron ones. The warm-ups start from neutral atoms' density, which in a charged cell draws a harmless warning from VASP's mixer (BRMIX).", "definitions": "A positive shift is to a higher binding energy. It's that between two peaks of one sample, with one Fermi level, in the limit of few defects. A defect that moves the Fermi level also moves all the peaks together, which isn't counted. A charged defect's own potential is counted, with no screening by free carriers or by a nearby defect of the other sign. The initial-state part is from the Kohn–Sham core level in the ground state, and the screening part is the rest, which is negative where the electrons screen the hole better than at the reference. The final state is the one that an SCF with a closed shell reached, and there are no satellites, widths or intensities. Few atoms lie beside a dilute defect, so a shift doesn't show that its peak could be seen. A small v is a vacancy.", "lab_check": "This method missed its lab check, whose mark was a mean miss of 25%. On 36 shifts of a host's atom with one or two known bonds changed, r²SCAN's mean miss was 0.63 eV, or 56% of the measured shifts' mean size (59% in HSE06 and 52% in PBEsol). Of the 34 that were measured at 0.3 eV or more, it gave 33 the right sign and 1 almost no shift, but it gave the smaller shift of Si–H in silicon the wrong sign. All are lines of O, C, Si, Ge or As, so no metal's line was checked, and none was measured at a lone defect in a bulk crystal. They are of the same bond at a surface, at an interface or in a film, where its strain, screening and charge differ. Our shift was too large in 13 of the 14 where our defect was charged (mostly O–H), and too small in 15 of the 22 where it was neutral. On 6 shifts between two forms of a guest, mostly in heavily doped or implanted samples, r²SCAN's mean miss was 2.55 eV (89%), with every sign right. Most of that miss is from two shifts in SiO₂ between forms of opposite charge, which it made about 2.5 times too large.", "known_error": "In our tests in r²SCAN, a cell about twice as large moved 35 shifts at 16 charged defects by a mean 0.02 eV (1.5% of their mean size) and at most 0.08, and 12 shifts at 6 neutral ones by a mean 0.04 eV (6%) and at most 0.15, at a deep defect in silicon. A cutoff of 600 eV with harder PAW files for the light elements moved 20 shifts by a mean 0.01 eV (0.7%). Like atoms' core levels in the perfect cells differ by up to 0.04 eV, and mostly by under 0.01, so a shift of under 0.1 eV means little. Searching 47 defects again, with three times the random moves, found a state that was over 0.1 eV lower at 5 of their 154 stable charges (3%), all in oxides.", "lines": [{"line": "N 1s", "atom": "N1", "which": "the defect's own N", "neighbours_in_r²SCAN": "2 O at 1.27 to 1.29 Å and 2 Zr at 2.46 to 2.70 Å", "Bader_charge_in_r²SCAN_e": 0.54, "against": "the line of N_O(-1) in the same crystal", "no_value": {"r²SCAN": "With the core hole, the far atoms feel about half of the usual charge or less, by a rough test of ours. So unless a filled defect level is only polarised, the valence band may have given the defect much of an electron, leaving a hole spread over the cell, whose energy this cell can't give."}}, {"line": "O 1s", "atom": "O2", "which": "the O whose bonds the defect changes most, or one of several such, which is on or near a site of its own, 1.3 Å from the nearest part of the defect", "neighbours_in_r²SCAN": "1 N at 1.27 Å and 3 Zr at 2.31 to 2.62 Å", "Bader_charge_in_r²SCAN_e": -0.73, "against": "the line of O on the same kind of site in the perfect crystal", "no_value": {"r²SCAN": "With the core hole, the far atoms feel about half of the usual charge or less, by a rough test of ours. So unless a filled defect level is only polarised, the valence band may have given the defect much of an electron, leaving a hole spread over the cell, whose energy this cell can't give."}}, {"line": "Zr 3d", "atom": "Zr8", "which": "the Zr whose bonds the defect changes most, or one of several such, which is on or near a site of its own, 2.7 Å from the nearest part of the defect", "neighbours_in_r²SCAN": "7 O at 2.00 to 2.34 Å and 1 N at 2.70 Å", "Bader_charge_in_r²SCAN_e": 2.6, "against": "the line of Zr in the perfect crystal", "shift_eV": {"r²SCAN": 0.84, "HSE06": 0.92, "PBEsol": 0.8}, "agreement_between_methods": "The three methods agree on the sign. They span 0.12 eV, or 14% of their mean size.", "parts_in_r²SCAN_eV": {"initial_state": 0.84, "screening": 0.0}, "alignment_and_images_included_in_r²SCAN_eV": 0.53, "reference_sites_in_r²SCAN": [{"neighbours": "7 O at 2.05 to 2.27 Å", "Bader_charge_e": 2.66}]}], "structure_in_r²SCAN": {"shape": "One N lies between the sites, with 2 O at 1.27 to 1.29 Å and 2 Zr at 2.46 to 2.70 Å.", "largest_force_eV_per_Å": 0.03, "triplet_above_the_closed_shell_at_this_structure_and_k_point_eV": 1.55, "nearest_and_most_shifted_atoms": {"columns": "atom, x, y and z (Å from the defect's middle), Bader charge (e), and initial-state shift (eV; N 1s, O 1s and Zr 3d) from its own site in the perfect crystal, or for one of the defect's own atoms from its reference", "rows": ["N1 0.000 0.000 0.000 +0.54 +9.30", "O2 0.290 0.879 -0.875 -0.73 +5.00", "O3 0.654 -1.087 -0.222 -0.75 +4.71", "O4 -2.036 -1.142 0.637 -1.32 +0.49", "Zr5 -1.299 0.403 2.049 +2.67 +0.52", "O6 -0.187 2.052 1.425 -1.28 +0.39", "O7 0.417 -0.735 2.361 -1.28 +0.53", "Zr8 2.438 0.001 -1.156 +2.60 +0.84", "O9 -1.496 -1.157 -1.982 -1.36 +0.62", "O10 -2.450 1.455 0.406 -1.35 +0.49", "Zr11 -0.982 2.773 -0.491 +2.65 +0.64", "Zr12 -1.053 -2.737 -0.602 +2.63 +0.62", "O13 2.727 1.447 0.358 -1.35 +0.60", "O14 1.302 -0.683 -2.785 -1.31 +0.86", "O15 -1.807 1.548 -2.184 -1.35 +0.71", "Zr16 1.639 -2.270 1.722 +2.66 +0.73", "O17 3.091 -1.123 0.560 -1.35 +0.85", "O18 3.173 1.527 -2.283 -1.33 +0.87", "O19 3.754 -1.196 -2.063 -1.32 +0.86"]}, "references": {"N_O(-1)": "One N lies on a 4-fold site of O, with 4 Zr at 2.11 to 2.19 Å and 4 O at 2.59 to 2.72 Å. The site of O that holds N is of kind 1 of 2, which has 4 Zr at 2.15 to 2.27 Å in the perfect crystal."}, "primitive_cell_Å": ["5.1534 0.0000 -0.0098", "0.0000 5.2249 0.0000", "-0.8617 0.0000 5.2606"], "supercell_matrix": [[-1, -2, -1], [1, -2, 1], [-2, 1, 1]], "nearest_image_Å": 12.5}, "run_times": ["r²SCAN relaxation in VASP, with no result: 4,105 s on 16 vCPUs (AMD EPYC).", "r²SCAN relaxation in VASP, with core levels and a triplet's single point (145 atoms): 1,594 s on 32 vCPUs (Intel Xeon).", "r²SCAN relaxation of the perfect cell in VASP, with core levels and Bader charges (144 atoms): 405 s on 16 vCPUs (AMD EPYC).", "r²SCAN relaxation in VASP, with core levels and a triplet's single point (144 atoms): 720 s on 16 vCPUs (Intel Xeon).", "r²SCAN single point in VASP, and its Bader charges in critic2, 3 runs (144 to 145 atoms): 221 to 312 s each on 16 vCPUs (AMD EPYC).", "r²SCAN single points without a core hole and with each, in VASP, from a semilocal warm-up, 4 runs (144 to 145 atoms): 501 to 1,568 s each on 16 vCPUs (AMD EPYC).", "HSE06 single point without a core hole, in VASP, from a semilocal warm-up, 2 runs (144 to 145 atoms): 1,164 to 1,351 s each on 16 vCPUs (AMD EPYC).", "HSE06 single point with a core hole, in VASP, from a semilocal warm-up, 2 runs (144 to 145 atoms): 1,172 to 1,409 s each on 16 vCPUs (AMD EPYC).", "PBEsol single points without a core hole and with each, in VASP, from a semilocal warm-up, 2 runs (144 to 145 atoms): 239 to 516 s each on 16 vCPUs (AMD EPYC).", "PBEsol single point without a core hole, in VASP, from a semilocal warm-up (144 atoms): 140 s on 16 vCPUs (AMD EPYC)."]}